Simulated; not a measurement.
{"material": "amorphous SiO₂/largely crystalline HfO₂ with an oxide layer of 50% Po and 50% Ti", "family": "dipole layers between amorphous silica and largely crystalline hafnia", "design": {"dopant": "Po", "codopant": "Ti", "share": 50}, "added_cations_1e14_per_cm2": {"Po": 3.63, "Ti": 3.63}, "method": "Learned potentials made this structure. NEP89 quenched the two films, and PET-MAD relaxed them, and then, with every mass set to 25 u, melted the middle of the stack at 5000 K, held it at 3200 K for 4.5 ps, cooled it to 1400 K in 9 ps and then to 100 K, and relaxed it. r²SCAN at 500 eV (PAW, Γ point, dipole correction) then relaxed it for up to 12 steps, towards 0.12 eV/Å. Atoms tagged 0 stayed where the potentials put them, and those tagged 2 moved as one body. The undoped stacks' and crystalline oxides' values were calculated beforehand in the DFT code, with the same PAW files. A threshold shift is the vacuum step of a blank, which is the same stack with a layer of HfO₂, less this stack's.", "check_against_measurements": "This method missed its check: for six elements, differences between mean shifts were 0.32 V off, where 0.25 was allowed and predicting no change gives 0.44. That supports a large change's direction, and not its size. The other quantities are unchecked. No measured shift was compared for Po. Measured with Ti alone, in other stacks: about +0.25 V for 1 nm of its oxide (Maeng et al., Applied Physics Letters 96, 082905, 2010).", "limits": "There is no silicon channel, gate metal or fixed charge, and the layer was put at the interface by hand. The potentials have no explicit long-range electrostatics. PET-MAD's energies favour large dipoles more than r²SCAN's do, so it probably exaggerates differences between layers. The slab's free faces can set its gap. The melt's height is fixed by an assumed volume for each oxide, which the added thickness mostly repeats.", "note": "This is one small glass. Its step scatters from glass to glass by 0.6 to 1.2 V, depending on the layer, so only the mean of many is a prediction. A state's shares are as the DFT code divides it among the atoms, and another division would give other shares.", "zero_of_the_shifts": "The blank only adds HfO₂ to HfO₂, which should shift nothing, yet its vacuum step lies 0.26 ± 0.05 V from that of the stack with no layer, for an unknown cause. So the zero of these shifts is unsure by about that much, and those from the blank were mostly more negative than the measured ones.", "threshold_shift_of_all_cells_V": {"mean": -0.823, "standard_error": 0.069, "cells": 125, "mean_from_the_stack_with_no_layer": -0.55}, "r2SCAN": {"vacuum_step_hafnia_less_silica_eV": -1.284, "slab_gap_eV": 2.76, "highest_filled_state_shares": {"Si": 0.03, "O": 0.95, "Hf": 0.0, "Po": 0.01, "Ti": 0.0}, "lowest_empty_state_shares": {"Si": 0.01, "O": 0.44, "Hf": 0.03, "Po": 0.41, "Ti": 0.12}, "threshold_shift_V": 0.036, "largest_force_left_eV_per_angstrom": 0.237, "dopants": {"Po": {"effective_coordination_number": 3.41, "oxygen_bond_angstrom": 2.073, "share_of_its_oxygens_on_Si": 0.23, "share_of_its_oxygens_on_Hf": 0.46}, "Ti": {"effective_coordination_number": 3.99, "oxygen_bond_angstrom": 1.844, "share_of_its_oxygens_on_Si": 0.33, "share_of_its_oxygens_on_Hf": 0.27}}, "Si_O_Si_bridges": 44, "oxygens_on_one_Si": 9, "O_O_bonds": 0}, "structure_from_the_learned_potentials": {"cell_angstrom": [10.5, 10.5, 29.0], "elements": "Si O O O O O O Si O Si O O Si O Si Si O O O O O O O Si O Si Si Si O Si O O Si O Si O O O Si Si O O O O O O Si Si O O O O O O Si Si O O O O O Si Si O O O O Si O Si O Si Hf O O Hf O O Hf Hf Hf O O Hf O O Hf O O O O O O Hf Hf O O Hf O O O O O O O O Hf O O Hf O O Hf Hf O O Hf O O O O O O Hf O Hf O O O Hf O O O Hf Hf Hf Hf O O O O O Hf Hf O Po O O Po Ti O O Po O O Ti O Ti Po O O O O O O O O Ti", "tags": "111010101010111010011001010101100011111010010110000111001101001101000001211112221112221121212212111211121112221221221211222121111212212121212222111111111111111111111111", "positions_angstrom": [[8.25, 3.564, 11.463], [3.249, 10.224, 10.642], [8.019, 7.563, 16.47], [4.388, 4.452, 5.983], [1.91, 8.264, 11.58], [7.135, 4.186, 5.916], [2.34, 6.637, 13.638], [8.097, 5.47, 6.292], [6.934, 2.854, 12.087], [2.338, 1.19, 5.727], [6.194, 1.164, 9.751], [5.652, 2.505, 7.36], [5.745, 7.578, 9.59], [7.334, 6.975, 9.357], [9.751, 5.584, 13.301], [0.326, 8.301, 8.352], [5.945, 9.025, 10.298], [5.387, 7.601, 7.961], [7.51, 8.94, 6.894], [7.987, 8.998, 14.203], [2.13, 5.646, 11.185], [2.685, 3.723, 7.695], [7.8, 0.941, 7.485], [0.385, 1.874, 10.606], [9.202, 10.196, 5.339], [6.764, 10.367, 10.598], [0.176, 9.542, 5.67], [1.623, 6.808, 12.196], [9.549, 5.746, 5.591], [3.202, 1.294, 11.061], [9.409, 9.526, 12.12], [5.148, 8.707, 5.699], [6.307, 1.23, 8.132], [0.181, 9.492, 7.284], [2.734, 8.738, 10.257], [0.276, 4.587, 14.115], [9.877, 8.337, 9.648], [3.904, 7.628, 9.962], [7.367, 5.391, 9.012], [5.132, 10.328, 5.955], [9.543, 2.568, 11.199], [1.743, 5.409, 5.755], [5.978, 4.854, 8.197], [0.039, 6.573, 12.307], [0.517, 6.892, 7.562], [3.39, 2.071, 9.595], [8.806, 7.981, 15.161], [0.481, 6.482, 5.988], [0.49, 7.967, 5.202], [2.345, 2.781, 5.27], [3.814, 0.568, 5.41], [6.967, 0.021, 12.205], [1.804, 8.657, 8.962], [0.189, 0.31, 10.229], [2.765, 4.144, 6.125], [6.256, 7.944, 6.63], [7.799, 4.278, 10.093], [6.301, 4.277, 14.293], [8.501, 5.274, 7.867], [4.294, 1.671, 12.176], [6.557, 0.323, 5.292], [7.849, 10.387, 6.223], [8.28, 10.175, 13.125], [8.211, 10.241, 9.921], [1.267, 0.123, 5.098], [0.879, 2.618, 9.248], [5.297, 0.058, 7.581], [2.272, 2.344, 8.441], [1.971, 1.234, 7.311], [5.749, 4.013, 6.806], [7.004, 6.656, 6.011], [9.576, 9.678, 10.516], [9.877, 2.193, 23.467], [1.961, 3.757, 16.267], [6.624, 5.171, 17.861], [0.198, 5.679, 19.81], [4.411, 4.319, 11.968], [3.479, 3.942, 23.894], [2.037, 7.441, 22.372], [4.628, 5.69, 23.46], [2.883, 3.888, 18.658], [6.969, 0.494, 20.266], [4.488, 7.367, 19.932], [9.875, 5.692, 23.476], [5.877, 5.691, 21.875], [5.919, 0.44, 23.841], [0.281, 2.141, 19.833], [1.722, 3.964, 20.299], [8.728, 7.444, 23.902], [3.99, 9.16, 18.256], [8.731, 0.449, 23.902], [1.778, 0.351, 20.201], [8.728, 3.941, 23.897], [4.626, 9.188, 23.466], [0.331, 9.244, 19.741], [0.627, 9.186, 21.89], [4.429, 3.968, 20.066], [8.237, 3.818, 18.508], [1.435, 5.457, 18.242], [0.67, 3.944, 23.84], [7.006, 7.251, 20.081], [9.695, 0.4, 20.116], [7.016, 3.999, 20.194], [3.155, 9.189, 22.078], [9.736, 7.476, 19.963], [9.678, 3.925, 20.017], [2.978, 7.402, 18.481], [8.406, 2.194, 22.078], [0.671, 0.442, 23.84], [7.292, 7.443, 22.368], [9.4, 9.264, 18.255], [3.479, 7.44, 23.893], [9.878, 9.192, 23.477], [5.587, 5.629, 19.681], [8.405, 9.195, 22.091], [3.151, 5.691, 22.077], [8.179, 0.438, 18.591], [0.634, 2.191, 21.885], [4.218, 2.968, 14.68], [4.478, 0.482, 19.93], [0.625, 5.695, 21.888], [3.158, 2.19, 22.083], [5.92, 3.947, 23.84], [5.578, 2.225, 19.76], [3.48, 0.439, 23.896], [5.492, 9.181, 19.761], [4.155, 2.315, 18.206], [0.392, 0.793, 15.738], [2.238, 7.295, 16.502], [7.293, 0.444, 22.374], [1.756, 7.497, 20.086], [8.404, 5.694, 22.087], [5.919, 7.437, 23.836], [8.252, 7.608, 18.445], [7.29, 3.944, 22.368], [3.015, 0.556, 18.477], [4.626, 2.191, 23.473], [1.713, 1.821, 11.592], [5.88, 2.197, 21.89], [4.756, 6.63, 15.311], [0.669, 7.443, 23.85], [5.88, 9.187, 21.883], [2.041, 3.94, 22.368], [2.042, 0.44, 22.369], [1.494, 9.473, 17.959], [0.212, 5.012, 16.191], [9.406, 2.109, 18.332], [6.91, 2.213, 18.278], [3.873, 5.244, 10.219], [3.133, 7.514, 14.993], [2.897, 0.759, 16.357], [9.26, 3.534, 16.254], [5.302, 4.764, 15.956], [5.602, 6.189, 10.595], [6.87, 9.236, 18.369], [1.209, 9.601, 16.058], [10.296, 8.609, 15.497], [9.216, 1.585, 15.588], [2.382, 2.13, 14.992], [2.524, 9.234, 14.809], [8.155, 0.622, 16.487], [1.663, 2.189, 18.422], [9.247, 5.673, 18.212], [9.066, 6.516, 14.438], [8.786, 1.032, 13.874], [8.702, 4.71, 12.497], [4.006, 5.637, 18.169], [5.318, 3.134, 12.913]]}, "structure_after_r2SCAN": {"cell_angstrom": [10.5, 10.5, 29.0], "elements": "Si O O O O O O Si O Si O O Si O Si Si O O O O O O O Si O Si Si Si O Si O O Si O Si O O O Si Si O O O O O O Si Si O O O O O O Si Si O O O O O Si Si O O O O Si O Si O Si Hf O O Hf O O Hf Hf Hf O O Hf O O Hf O O O O O O Hf Hf O O Hf O O O O O O O O Hf O O Hf O O Hf Hf O O Hf O O O O O O Hf O Hf O O O Hf O O O Hf Hf Hf Hf O O O O O Hf Hf O Po O O Po Ti O O Po O O Ti O Ti Po O O O O O O O O Ti", "tags": "111010101010111010011001010101100011111010010110000111001101001101000001211112221112221121212212111211121112221221221211222121111212212121212222111111111111111111111111", "positions_angstrom": [[8.161, 3.428, 11.396], [3.179, 10.147, 10.648], [7.759, 7.218, 16.289], [4.388, 4.452, 5.983], [1.9, 8.087, 11.526], [7.135, 4.186, 5.916], [2.383, 6.314, 13.455], [8.097, 5.47, 6.292], [6.866, 2.71, 12.054], [2.338, 1.19, 5.727], [6.185, 1.134, 9.748], [5.652, 2.505, 7.36], [5.62, 7.512, 9.61], [7.237, 6.889, 9.447], [9.729, 5.375, 13.194], [0.326, 8.301, 8.352], [5.86, 8.972, 10.291], [5.387, 7.601, 7.961], [7.51, 8.94, 6.894], [7.842, 8.73, 14.051], [2.144, 5.493, 10.961], [2.685, 3.723, 7.695], [7.8, 0.941, 7.485], [0.332, 1.797, 10.56], [9.202, 10.196, 5.339], [6.7, 10.29, 10.563], [0.176, 9.542, 5.67], [1.633, 6.591, 12.046], [9.549, 5.746, 5.591], [3.138, 1.202, 11.049], [9.356, 9.435, 12.09], [5.148, 8.707, 5.699], [6.307, 1.23, 8.132], [0.181, 9.492, 7.284], [2.725, 8.649, 10.23], [0.208, 4.355, 14.024], [9.854, 8.269, 9.629], [3.875, 7.589, 9.868], [7.364, 5.351, 9.006], [5.132, 10.328, 5.955], [9.467, 2.456, 11.136], [1.743, 5.409, 5.755], [5.978, 4.854, 8.197], [0.051, 6.342, 12.208], [0.517, 6.892, 7.562], [3.366, 2.042, 9.617], [8.609, 7.703, 15.041], [0.481, 6.482, 5.988], [0.49, 7.967, 5.202], [2.345, 2.781, 5.27], [3.814, 0.568, 5.41], [6.888, -0.093, 12.173], [1.783, 8.673, 8.949], [0.118, 0.242, 10.184], [2.765, 4.144, 6.125], [6.256, 7.944, 6.63], [7.698, 4.15, 10.032], [6.184, 3.941, 14.4], [8.501, 5.274, 7.867], [4.227, 1.524, 12.176], [6.557, 0.323, 5.292], [7.849, 10.387, 6.223], [8.175, 9.992, 13.084], [8.145, 10.134, 9.89], [1.267, 0.123, 5.098], [0.865, 2.581, 9.24], [5.297, 0.058, 7.581], [2.272, 2.344, 8.441], [1.971, 1.234, 7.311], [5.749, 4.013, 6.806], [7.004, 6.656, 6.011], [9.517, 9.601, 10.488], [9.464, 1.776, 23.309], [1.757, 3.442, 16.196], [6.32, 4.844, 17.7], [-0.183, 5.292, 19.669], [4.379, 4.182, 12.118], [3.066, 3.525, 23.736], [1.624, 7.024, 22.214], [4.215, 5.273, 23.302], [2.529, 3.483, 18.515], [6.575, 0.084, 20.091], [4.086, 6.956, 19.8], [9.462, 5.275, 23.318], [5.464, 5.274, 21.717], [5.506, 0.023, 23.683], [-0.079, 1.729, 19.661], [1.323, 3.545, 20.132], [8.315, 7.026, 23.744], [3.64, 8.742, 18.103], [8.318, 0.032, 23.744], [1.382, -0.054, 20.036], [8.316, 3.524, 23.739], [4.213, 8.771, 23.308], [-0.05, 8.836, 19.591], [0.214, 8.769, 21.732], [4.055, 3.564, 19.928], [7.913, 3.422, 18.338], [1.104, 5.105, 18.128], [0.257, 3.527, 23.682], [6.611, 6.846, 19.924], [9.306, 0.009, 19.941], [6.643, 3.599, 20.018], [2.742, 8.772, 21.92], [9.334, 7.074, 19.829], [9.301, 3.504, 19.838], [2.614, 6.988, 18.337], [7.994, 1.776, 21.92], [0.258, 0.025, 23.682], [6.88, 7.026, 22.211], [9.042, 8.844, 18.112], [3.066, 7.023, 23.735], [9.465, 8.775, 23.319], [5.21, 5.232, 19.568], [7.993, 8.778, 21.933], [2.738, 5.274, 21.919], [7.813, 0.017, 18.423], [0.221, 1.774, 21.727], [4.049, 2.603, 14.693], [4.1, 0.073, 19.788], [0.212, 5.278, 21.73], [2.745, 1.772, 21.926], [5.507, 3.53, 23.683], [5.225, 1.82, 19.604], [3.067, 0.022, 23.739], [5.12, 8.771, 19.604], [3.814, 1.919, 18.07], [0.17, 0.507, 15.649], [2.007, 6.763, 16.31], [6.88, 0.026, 22.216], [1.357, 7.096, 19.927], [7.992, 5.277, 21.929], [5.506, 7.02, 23.678], [7.885, 7.202, 18.283], [6.877, 3.527, 22.21], [2.668, 0.155, 18.344], [4.213, 1.774, 23.315], [1.645, 1.73, 11.574], [5.467, 1.78, 21.732], [4.649, 6.366, 15.335], [0.256, 7.026, 23.692], [5.467, 8.77, 21.725], [1.628, 3.523, 22.21], [1.63, 0.022, 22.212], [1.163, 9.056, 17.796], [-0.011, 4.712, 16.086], [9.08, 1.694, 18.097], [6.571, 1.83, 18.115], [3.974, 4.965, 10.306], [3.0, 7.179, 14.907], [2.629, 0.395, 16.227], [9.053, 3.248, 16.14], [5.032, 4.475, 15.958], [5.477, 6.152, 10.72], [6.505, 8.821, 18.209], [0.987, 9.328, 15.921], [10.072, 8.332, 15.424], [8.986, 1.267, 15.635], [2.204, 1.834, 14.917], [2.333, 8.869, 14.738], [7.873, 0.182, 16.347], [1.314, 1.784, 18.256], [8.921, 5.29, 18.051], [9.017, 6.267, 14.342], [8.636, 0.833, 13.878], [8.613, 4.586, 12.401], [3.685, 5.226, 18.028], [5.289, 2.914, 12.98]]}, "run_times": ["melt and quench of 2 cells with the learned potential PET-MAD, 64 runs (168 atoms): 2,137 to 4,847 s each on 4 vCPUs (AMD EPYC, Intel Xeon).", "r²SCAN relaxation, 127 runs (168 atoms): 443 to 2,405 s each on 16 vCPUs (AMD EPYC, Intel Xeon).", "HSE06 single point, 4 runs (168 atoms): 873 to 1,854 s each on 16 vCPUs (AMD EPYC, Intel Xeon)."]}